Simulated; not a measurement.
{"formula": "InSbS4", "space_group": "P2/m", "property": "Seebeck coefficient against doping and temperature", "of": {"carriers": "electrons"}, "method": {"name": "Boltzmann equation at a constant relaxation time, on r²SCAN's bands with spin–orbit coupling and without rVV10", "program": "The DFT code and BoltzTraP2 26.3.1", "known_error": "In our tests on 18 doped crystals with gaps under 1 eV in r²SCAN, it missed 76 measured coefficients by 24 μV/K in the median, and nine in ten by under 100."}, "notes": ["BoltzTraP2 interpolated the bands from 522 k-points that symmetry leaves distinct, and misses further points near the edges by about 2 meV.", "The undoped values hang on the gap, and the coefficient above all on the assumption that electrons and holes have the same relaxation time. At 300 K they hold only for a perfect crystal, since a real one's defects can outnumber so few carriers. At 300 K the coefficient can be tens of μV/K off, since the sums count no state over 18 kT from the Fermi level.", "Each mass is that of one parabolic band with as many electrons and the same conductivity or Seebeck coefficient. Those are of the electrons alone, and count the undoped crystal's own among them.", "The values without an axis are for grains of all orientations side by side. In so low a symmetry the axes are the conductivity's principal ones, which are found anew at each doping and temperature.", "While one sign of carrier conducts, the coefficient depends on how the relaxation time changes with energy, and not on its length. The second set of values has scattering in proportion to the density of states, which in doped crystals missed measurements by more, nearly always falling short, and sometimes had the wrong sign.", "Doping only moves the Fermi level in the static crystal's bands, which is crude at 10²¹ per cm³. Phonon drag and polarons are left out, and whether the crystal can be so doped or so heated isn't calculated.", "The remaining notes are on the crystal's structure and ground state.", "Without spin–orbit coupling, a narrow gap in r²SCAN+rVV10 of a compound of Sb, Te, Hg or Tl can be too wide as well as too narrow."], "caution": "Some of these results are doubtful; see the notes after them.", "structure": {"cell": {"a": 6.381, "b": 3.666, "c": 5.909, "beta": 89.8}, "sites": [["In", "1a", 0, 0, 0], ["Sb", "1e", 0.5, 0.5, 0], ["S", "2m", 0.3423, 0, 0.251], ["S", "2n", 0.1817, 0.5, 0.7544]], "relaxed_in": "r²SCAN+rVV10", "starting_structure": "a calculated one from the Alexandria database"}, "values": {"net_doping_per_cm3": [1e+18, 1e+19, 1e+20, 1e+21], "seebeck_coefficient_microvolt_per_K": {"300 K": [-487, -291, -111, -34], "600 K": [-476, -370, -182, -65], "900 K": [-186, -332, -233, -93]}, "seebeck_coefficient_with_scattering_by_density_of_states_microvolt_per_K": {"300 K": [-451, -258, -91, 1], "600 K": [-486, -333, -144, -7], "900 K": [-309, -331, -179, -22]}, "seebeck_coefficient_by_axis_microvolt_per_K": {"best conducting": {"300 K": [-488, -291, -110, -30], "600 K": [-543, -368, -178, -58], "900 K": [-376, -382, -226, -83]}, "second": {"300 K": [-491, -294, -113, -46], "600 K": [-360, -376, -191, -85], "900 K": [6, -260, -251, -117]}, "third": {"300 K": [-477, -283, -112, -18], "600 K": [-496, -367, -179, -36], "900 K": [-186, -325, -220, -57]}}, "conductivity_over_relaxation_time_1e18_per_ohm_m_s": {"300 K": [0.045, 0.45, 4.3, 37], "600 K": [0.051, 0.43, 4.2, 36], "900 K": [0.31, 0.53, 4.1, 34]}, "conductivity_over_relaxation_time_by_axis_1e18_per_ohm_m_s": {"best conducting": {"300 K": [0.075, 0.75, 7.3, 56], "600 K": [0.08, 0.72, 7.0, 54], "900 K": [0.41, 0.82, 6.5, 50]}, "second": {"300 K": [0.038, 0.38, 3.8, 41], "600 K": [0.049, 0.38, 3.8, 41], "900 K": [0.4, 0.55, 3.8, 40]}, "third": {"300 K": [0.022, 0.21, 2.0, 14], "600 K": [0.023, 0.2, 1.9, 13], "900 K": [0.14, 0.24, 1.8, 12]}}, "undoped_seebeck_coefficient_microvolt_per_K": {"300 K": -133, "600 K": -124, "900 K": -151}, "undoped_seebeck_coefficient_with_scattering_by_density_of_states_microvolt_per_K": {"300 K": -436, "600 K": -337, "900 K": -296}, "undoped_seebeck_coefficient_by_axis_microvolt_per_K": {"best conducting": {"300 K": 474, "600 K": 213, "900 K": 50}, "second": {"300 K": -942, "600 K": -526, "900 K": -366}, "third": {"300 K": -355, "600 K": -232, "900 K": -151}}, "undoped_conductivity_over_relaxation_time_1e18_per_ohm_m_s": {"300 K": 3.1e-05, "600 K": 0.025, "900 K": 0.3}, "undoped_conductivity_over_relaxation_time_by_axis_1e18_per_ohm_m_s": {"best conducting": {"300 K": 4.8e-05, "600 K": 0.036, "900 K": 0.4}, "second": {"300 K": 3.2e-05, "600 K": 0.028, "900 K": 0.37}, "third": {"300 K": 1.3e-05, "600 K": 0.01, "900 K": 0.13}}, "undoped_carriers_of_each_sign_per_cm3": {"300 K": 400000000000000.0, "600 K": 3.5e+17, "900 K": 5e+18}, "fermi_level_above_the_conduction_band_bottom_eV": {"300 K": [-0.08, -0.02, 0.07, 0.36], "600 K": [-0.21, -0.1, 0.05, 0.35], "900 K": [-0.24, -0.18, 0.0, 0.32]}, "conductivity_mass_in_electron_masses": {"300 K": [0.63, 0.63, 0.65, 0.76], "600 K": [0.65, 0.66, 0.67, 0.78], "900 K": [0.68, 0.69, 0.7, 0.83]}, "seebeck_mass_in_electron_masses": {"300 K": [0.95, 0.95, 0.88, 1.1], "600 K": [0.9, 0.89, 0.88, 1.1], "900 K": [0.92, 0.92, 0.92, 1.1]}, "highest_power_factor_over_relaxation_time_1e10_W_per_m_K2_s": {"300 K": 5.7, "600 K": 15, "900 K": 30}, "doping_at_that_power_factor_per_cm3": {"300 K": 6e+19, "600 K": 9e+20, "900 K": 7e+20}, "seebeck_coefficient_at_that_power_factor_microvolt_per_K": {"300 K": -152, "600 K": -67, "900 K": -107}, "with_a_coefficient_of_at_least_100_microvolt_per_K": {"highest_power_factor_over_relaxation_time_1e10_W_per_m_K2_s": {"600 K": 15}, "doping_at_that_power_factor_per_cm3": {"600 K": 2e+20}, "seebeck_coefficient_at_that_power_factor_microvolt_per_K": {"600 K": -124}}, "gap_of_these_bands_eV": 0.59}, "ground_state": {"method": "r²SCAN+rVV10", "program": "dft", "energy_above_hull_meV_per_atom": 66, "magnetic_order": "none"}, "notes_on_the_results": {"notes": ["The undoped crystal's own electrons and holes change the coefficient by 10 μV/K or more up to 10¹⁸ per cm³ at 600 K and up to 10¹⁹ at 900 K, and the second set's often at heavier doping and lower temperature too. Those values hang on the gap, and on giving electrons and holes the same relaxation time. r²SCAN usually makes a gap too narrow. HSE06 gives these bands a gap of 1.13 eV.", "The bands have a gap of 0.59 eV, against a gap of 0.58 eV without spin–orbit coupling.", "Within 0.3 eV of their bottom, the conduction bands have minima at a point near k = (0.47, 0.5, −0.37) (2 valleys) and at Γ (one valley, 0.18 eV higher). Here k is in the reciprocal axes of the conventional cell. Valleys with a barrier of under 15 meV between them count as one.", "The highest power factor is sought among the dopings of 10¹⁷ to 10²¹ per cm³ that give the coefficient the carriers' own sign, and leave the Fermi level within 0.5 eV of the gap. At 600 K its coefficient is under 100 μV/K in size, so the carriers' own conduction of heat would leave a poor thermoelectric."]}, "run_times": {"this_property": ["r²SCAN single point, 2 runs (6 atoms): 7 s (72 k-points) and 11 s (280 k-points) on 4 vCPUs (AMD EPYC).", "r²SCAN single point with band energies (6 atoms, 168 k-points, bands at 253 k-points): 6 s on 16 vCPUs (AMD EPYC).", "r²SCAN single point with band energies, 2 runs (6 atoms, 168 k-points): 6 s (bands at 39 k-points) and 7 s (bands at 10 k-points) on 4 vCPUs (AMD EPYC).", "r²SCAN+SOC single point with band energies, 3 runs (6 atoms, 144 k-points): from 13 s (bands at 84 k-points) to 17 s (bands at 226 k-points) on 16 vCPUs (AMD EPYC), summing to 45 s.", "BoltzTraP2, band interpolation and Boltzmann transport (6 atoms, 7 bands, 522 irreducible k-points): 7 s on 4 vCPUs (AMD EPYC).", "BoltzTraP2, band interpolation and search for valleys (6 atoms, 7 bands, 522 irreducible k-points): 5 s on 4 vCPUs (AMD EPYC).", "Together these used 16 vCPU-minutes."]}}